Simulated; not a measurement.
{"formula": "ScMg2Zn", "space_group": "Cmcm", "property": "electric field gradients and quadrupole couplings", "method": {"name": "r²SCAN", "program": "dft", "known_error": "In our tests on 74 crystals, 83 quadrupole couplings of various elements lay typically 10% from the measured ones, and within 25% four times in five, though small ones can be far off."}, "notes": ["The gradients are for atoms at rest. Vzz is the tensor's principal value of largest size. A coupling is the size of eQVzz/h, for the isotope's tabulated quadrupole moment Q (Stone, IAEA, INDC(NDS)-0833, 2021)."], "caution": "Some of these results are doubtful; see the notes after them.", "values": {"sites": {"Sc": {"Vzz_1e21_V_per_m2": -1.21, "asymmetry": 0.51, "Vzz_axis": "along a (towards a neighbouring Zn)", "isotope": "45Sc", "quadrupole_coupling_size_MHz": 6.46, "highest_NQR_line_MHz": 1.35}, "Mg": {"Vzz_1e21_V_per_m2": 0.8, "asymmetry": 0.74, "isotope": "25Mg", "quadrupole_coupling_size_MHz": 3.87, "highest_NQR_line_MHz": 1.07}, "Zn": {"Vzz_1e21_V_per_m2": 2.87, "asymmetry": 0.34, "isotope": "67Zn", "quadrupole_coupling_size_MHz": 8.45, "highest_NQR_line_MHz": 2.48}}}, "structure": {"cell": {"a": 5.975, "b": 11.129, "c": 4.787}, "sites": [["Sc", "4c", 0, 0.1856, 0.25], ["Mg", "8g", 0.2463, 0.4242, 0.25], ["Zn", "4c", 0, 0.6688, 0.25]], "relaxed_in": "r²SCAN", "starting_structure": "a calculated one from the Open Quantum Materials Database"}, "ground_state": {"method": "r²SCAN", "program": "dft", "energy_above_hull_meV_per_atom": 59, "magnetic_order": "none"}, "notes_on_the_results": {"notes": ["At Mg and Zn, a coarser mesh of k-points may change the gradient by up to a quarter, or by 0.04 × 10²¹ V/m² where it is small.", "The remaining notes are on the crystal's structure and ground state.", "Another structure of this formula, one from Alexandria in space group I4/mmm, lies 47 meV per atom below the crystal."]}, "run_times": {"this_property": ["r²SCAN single point with electric field gradients, 2 runs (8 atoms): 10 s (2,600 k-points) and 16 s (1,188 k-points) on 16 vCPUs."]}}